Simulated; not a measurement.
{"formula": "TcI2F2", "space_group": "Immm", "property": "electric field gradients and quadrupole couplings", "method": {"name": "r²SCAN+rVV10", "program": "dft", "known_error": "In our tests on 74 crystals, none a known magnet or with a U, 83 quadrupole couplings lay typically 10% from the measured ones, but small ones can be far off, and in four salts with nearly degenerate d orbitals Fe's Mössbauer splittings were mostly 1.6 to 3 times too large."}, "notes": ["The gradients are for atoms at rest. Vzz is the tensor's principal value of largest size. A coupling is the size of eQVzz/h, for the isotope's tabulated quadrupole moment Q (Stone, IAEA, INDC(NDS)-0833, 2021). A site's number counts its element's sites in the structure's order.", "Spin–orbit coupling is left out, which can move the gradients at and beside I. In our tests it moved some heavy elements' by next to nothing, and Bi's in Bi₂Se₃ by over half.", "The gradients are those of the magnetic state, whose order, uneven filling of the orbitals or slight distortion can give a site a gradient or an asymmetry that the structure's symmetry forbids. Where it makes a site's atoms differ, the largest is given. An NQR line leaves out the hyperfine field of that order, which would split it.", "The remaining notes are on the crystal's structure and ground state.", "Without a U, the gap in r²SCAN+rVV10 of a compound with moments on an open d shell can be several times too narrow.", "r²SCAN+rVV10 can choose the wrong magnetic order, or give one to a crystal that really has none."], "structure": {"cell": {"a": 7.222, "b": 7.898, "c": 8.112}, "sites": [["Tc", "4e", 0.2101, 0, 0], ["I", "4i", 0, 0, 0.2694], ["I", "4j", 0.5, 0, 0.2208], ["F", "8n", 0.2132, 0.2436, 0]], "relaxed_in": "r²SCAN+rVV10", "starting_structure": "a calculated one from the Alexandria database"}, "values": {"sites": {"Tc": {"Vzz_1e21_V_per_m2": -15.5, "asymmetry": 0.05, "isotope": "99Tc", "quadrupole_coupling_size_MHz": 48.5, "highest_NQR_line_MHz": 8.07}, "I1": {"Vzz_1e21_V_per_m2": -68.4, "asymmetry": 0.22, "Vzz_axis": "along b", "isotope": "127I", "quadrupole_coupling_size_MHz": 1138, "highest_NQR_line_MHz": 338}, "I2": {"Vzz_1e21_V_per_m2": -65.0, "asymmetry": 0.29, "Vzz_axis": "along b", "isotope": "127I", "quadrupole_coupling_size_MHz": 1081, "highest_NQR_line_MHz": 319}, "F": {"Vzz_1e21_V_per_m2": 10.4, "asymmetry": 0.0}}}, "ground_state": {"method": "r²SCAN+rVV10", "program": "dft", "energy_above_hull_meV_per_atom": 55, "magnetic_order": "antiferromagnetic"}, "notes_on_the_results": {"notes": ["By Löwdin's projections, I1's p orbital along the axis of Vzz holds 1.91 electrons, and the two across it 1.50 each on average; I2's p orbital along the axis of Vzz holds 1.92 electrons, and the two across it 1.53 each on average. These counts move charge from anions to cations, so they compare only between sites with like neighbours, and to about 0.03 electron. In our tests such counts followed large changes of a gradient, but not always those of about 10%."]}, "run_times": {"this_property": ["r²SCAN+rVV10 single point with electric field gradients (20 atoms, 96 k-points, spin-polarised): 40 s on 16 vCPUs (Intel Xeon).", "r²SCAN+rVV10 single point (20 atoms, 96 k-points, spin-polarised): 64 s on 16 vCPUs (Intel Xeon).", "Together these used 28 vCPU-minutes."]}}